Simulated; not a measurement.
{"formula": "Rb4Nb2OS10", "space_group": "Pca2_1", "property": "band gap under pressure", "method": {"name": "r²SCAN+rVV10, from cells of slightly less and more volume with the shape and atoms relaxed, at 0 K", "program": "dft", "known_error": "In our tests of r²SCAN on nine mostly stiff crystals without moments, the gap's dE/d ln V was on average 1.0 eV from the measured one and its dE/dP 7 meV per GPa, though a soft crystal's error per GPa can be many times that."}, "notes": ["The remaining notes are on the crystal's structure and ground state.", "The gap in r²SCAN+rVV10 is typically 20 to 30% too narrow, by our tests."], "caution": "Some of these results are doubtful; see the notes after them.", "structure": {"cell": {"a": 12.859, "b": 7.755, "c": 17.986}, "sites": [["Rb", "4a", 0.0594, 0.2071, 0], ["Rb", "4a", 0.0947, 0.143, 0.2962], ["Rb", "4a", 0.2373, 0.6601, 0.367], ["Rb", "4a", 0.2359, 0.8181, 0.137], ["Nb", "4a", 0.0429, 0.2601, 0.7295], ["Nb", "4a", 0.1057, 0.2217, 0.5388], ["O", "4a", 0.0769, 0.7687, 0.2746], ["S", "4a", 0.009, 0.5383, 0.1278], ["S", "4a", 0.0159, 0.0338, 0.6324], ["S", "4a", 0.0418, 0.4113, 0.4358], ["S", "4a", 0.0671, 0.5745, 0.7174], ["S", "4a", 0.0671, 0.7553, 0.9818], ["S", "4a", 0.1526, 0.0327, 0.7883], ["S", "4a", 0.1635, 0.2738, 0.8375], ["S", "4a", 0.1808, 0.0075, 0.4732], ["S", "4a", 0.2357, 0.2615, 0.6409], ["S", "4a", 0.2412, 0.4375, 0.5545]], "relaxed_in": "r²SCAN+rVV10", "starting_structure": "a calculated one from the Materials Project"}, "values": {"gap_slope_with_pressure_meV_per_GPa": -26.3, "gap_slope_with_log_volume_eV": 0.54, "least_direct_gap_slope_with_log_volume_eV": 0.54, "hydrostatic_bulk_modulus_GPa": 20.5}, "ground_state": {"method": "r²SCAN+rVV10", "program": "dft", "energy_above_hull_meV_per_atom": 1, "band_gap_eV": 1.8, "magnetic_order": "none"}, "notes_on_the_results": {"notes": ["With 2% less and more volume (steps of 0.02 in ln V), and the shape and atoms relaxed, the pressure changes by +0.44 and −0.38 GPa, which is a bulk modulus of 20.5 GPa. Each 1% of volume changes a by 0.26%, b by 0.31% and c by 0.43%.", "The r²SCAN+rVV10 gap changes by −11 meV when squeezed and by +10 meV when stretched, so dE/d ln V is 0.54 eV and dE/dP is −26.3 meV per GPa.", "The gap stays direct, so the least direct gap has nearly the same slope.", "A slope of under 1 eV in the volume is within the method's error, so even its sign is unsure."]}, "run_times": {"this_property": ["r²SCAN+rVV10 relaxation in a fixed cell, 6 runs (68 atoms, 45 k-points): from 4.3 min (5 steps) to 8.1 min (8 steps) on 16 vCPUs (Intel Xeon), summing to 35 min.", "r²SCAN+rVV10 single point with band energies, 3 runs (68 atoms, bands at 22 k-points): from 36 s to 47 s (both of those: 6 k-points) on 16 vCPUs (AMD EPYC), summing to 2.1 min.", "Together these used 9.9 vCPU-hours."]}}